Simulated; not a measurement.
{"material": "amorphous SiO₂/largely crystalline HfO₂ with an oxide layer of 75% B and 25% Zr", "family": "dipole layers between amorphous silica and largely crystalline hafnia", "design": {"dopant": "B", "codopant": "Zr", "share": 25}, "added_cations_1e14_per_cm2": {"B": 5.44, "Zr": 1.81}, "method": "Learned potentials made this structure. NEP89 quenched the two films, and PET-MAD relaxed them, and then, with every mass set to 25 u, melted the middle of the stack at 5000 K, held it at 3200 K for 4.5 ps, cooled it to 1400 K in 9 ps and then to 100 K, and relaxed it. r²SCAN at 500 eV (PAW, Γ point, dipole correction) then relaxed it for up to 12 steps, towards 0.12 eV/Å. Atoms tagged 0 stayed where the potentials put them, and those tagged 2 moved as one body. The undoped stacks' and crystalline oxides' values were calculated beforehand in the DFT code, with the same PAW files. A threshold shift is the vacuum step of a blank, which is the same stack with a layer of HfO₂, less this stack's.", "check_against_measurements": "This method missed its check: for six elements, differences between mean shifts were 0.32 V off, where 0.25 was allowed and predicting no change gives 0.44. That supports a large change's direction, and not its size. The other quantities are unchecked. No measured shift was compared for B. No measured shift was compared for Zr.", "limits": "There is no silicon channel, gate metal or fixed charge, and the layer was put at the interface by hand. The potentials have no explicit long-range electrostatics. PET-MAD's energies favour large dipoles more than r²SCAN's do, so it probably exaggerates differences between layers. The slab's free faces can set its gap. The melt's height is fixed by an assumed volume for each oxide, which the added thickness mostly repeats.", "note": "This is one small glass. Its step scatters from glass to glass by 0.6 to 1.2 V, depending on the layer, so only the mean of many is a prediction. A state's shares are as the DFT code divides it among the atoms, and another division would give other shares.", "zero_of_the_shifts": "The blank only adds HfO₂ to HfO₂, which should shift nothing, yet its vacuum step lies 0.26 ± 0.05 V from that of the stack with no layer, for an unknown cause. So the zero of these shifts is unsure by about that much, and those from the blank were mostly more negative than the measured ones. This layer's mean shift is negative from the blank and positive from the stack with no layer, so the calculation doesn't show which way it moves a threshold.", "threshold_shift_of_all_cells_V": {"mean": -0.006, "standard_error": 0.083, "cells": 126, "mean_from_the_stack_with_no_layer": 0.252}, "r2SCAN": {"vacuum_step_hafnia_less_silica_eV": -1.973, "slab_gap_eV": 4.164, "highest_filled_state_shares": {"O": 0.93, "Si": 0.0, "Hf": 0.04, "Zr": 0.02, "B": 0.02}, "lowest_empty_state_shares": {"O": 0.41, "Si": 0.0, "Hf": 0.59, "Zr": 0.0, "B": 0.0}, "threshold_shift_V": 0.38, "largest_force_left_eV_per_angstrom": 0.095, "dopants": {"B": {"effective_coordination_number": 2.82, "oxygen_bond_angstrom": 1.352, "share_of_its_oxygens_on_Si": 0.2, "share_of_its_oxygens_on_Hf": 0.47}, "Zr": {"effective_coordination_number": 5.11, "oxygen_bond_angstrom": 2.075, "share_of_its_oxygens_on_Si": 0.09, "share_of_its_oxygens_on_Hf": 0.64}}, "Si_O_Si_bridges": 46, "oxygens_on_one_Si": 4, "O_O_bonds": 0}, "structure_from_the_learned_potentials": {"cell_angstrom": [10.5, 10.5, 29.0], "elements": "O O O Si O O Si O O Si Si Si O O Si Si O Si O Si O Si Si Si O O Si O Si O O O Si Si O O Si O O Si O O Si O O O O O O O O O O Si O Si Si O O Si O O O O O O O O Si O O O O O O O Hf Hf Hf Hf Hf Hf O Hf O Hf O O O O Hf O Hf O O O Hf O O Hf O O O O O O Hf Hf O O O O Hf Hf O O O O O O O O O O Hf O O O O O Hf Hf Hf Hf O Hf O Hf O O O O O Hf Zr B B O O Zr O B B O O O O O O O O O B B O", "tags": "100100001000001110111101111100100010100001000010111100110001100001110101211222212111111212221122221122111111212121212111212221212211222212121221111111111111111111111", "positions_angstrom": [[1.357, 10.437, 12.98], [1.394, 6.51, 7.586], [8.62, 4.161, 5.328], [0.493, 6.649, 11.102], [8.257, 10.079, 8.868], [5.277, 7.773, 5.8], [3.845, 8.242, 6.368], [9.301, 0.424, 6.767], [5.038, 8.395, 10.316], [4.896, 7.31, 9.079], [1.675, 0.043, 8.954], [8.517, 4.153, 8.456], [9.757, 8.275, 7.5], [2.667, 0.768, 7.917], [8.448, 10.027, 10.551], [7.113, 2.292, 11.142], [5.812, 2.489, 12.095], [6.628, 7.547, 6.654], [4.289, 5.966, 9.768], [2.941, 0.29, 13.214], [4.089, 2.176, 10.12], [7.505, 8.484, 13.07], [4.367, 3.67, 6.371], [4.638, 8.394, 11.914], [9.994, 10.227, 10.972], [9.811, 5.716, 11.753], [8.45, 4.877, 11.38], [0.842, 8.103, 11.811], [2.022, 5.938, 6.203], [6.277, 7.185, 8.221], [8.049, 8.736, 11.523], [3.202, 4.806, 6.237], [3.911, 0.792, 6.906], [8.727, 9.536, 7.418], [6.565, 2.626, 9.632], [3.847, 7.892, 7.972], [0.898, 9.744, 11.589], [3.892, 2.138, 5.948], [4.679, 3.568, 7.96], [0.535, 7.675, 8.306], [0.061, 2.708, 6.497], [8.348, 3.253, 11.615], [7.195, 4.681, 5.999], [7.486, 8.92, 6.586], [1.434, 8.998, 8.55], [0.747, 5.16, 5.486], [8.137, 9.349, 14.275], [3.81, 9.864, 6.126], [10.434, 7.065, 9.655], [7.583, 0.753, 11.142], [5.905, 8.571, 12.888], [3.328, 1.744, 12.612], [7.202, 4.192, 7.537], [10.064, 4.243, 6.148], [7.074, 5.403, 12.098], [3.482, 5.716, 11.185], [5.148, 2.332, 8.889], [7.341, 6.294, 5.938], [0.371, 0.977, 8.753], [4.244, 2.675, 11.673], [1.991, 10.373, 10.524], [2.702, 7.331, 5.614], [9.688, 4.899, 7.599], [8.979, 2.593, 8.573], [5.714, 4.137, 5.521], [1.873, 5.816, 10.967], [3.815, 4.244, 11.761], [8.282, 5.009, 9.782], [9.943, 1.676, 7.621], [3.94, 6.94, 12.16], [5.21, 1.019, 7.902], [3.706, 9.607, 12.402], [10.001, 0.888, 23.672], [3.806, 1.347, 16.855], [3.043, 4.423, 19.999], [1.252, 3.281, 21.656], [3.004, 4.698, 22.137], [1.251, 2.035, 23.244], [8.257, 7.28, 23.247], [0.934, 4.695, 15.259], [6.503, 4.699, 22.136], [3.744, 3.176, 16.071], [8.078, 9.536, 17.68], [8.437, 3.235, 19.504], [9.117, 6.888, 16.704], [4.657, 2.892, 19.64], [8.094, 4.742, 18.138], [8.263, 8.529, 21.664], [5.036, 9.559, 17.83], [1.253, 5.808, 21.856], [10.004, 9.944, 22.15], [1.255, 8.53, 21.663], [6.504, 0.314, 17.862], [2.052, 3.611, 17.758], [10.007, 8.576, 23.626], [3.003, 8.578, 23.62], [8.253, 2.033, 23.242], [3.001, 3.331, 23.612], [0.121, 8.098, 14.58], [2.932, 5.467, 18.09], [10.002, 3.329, 23.617], [4.752, 0.56, 21.853], [10.02, 9.73, 20.078], [7.664, 6.957, 13.729], [6.521, 9.799, 19.995], [10.497, 10.369, 16.023], [6.237, 5.612, 18.428], [10.285, 5.871, 18.126], [4.754, 5.812, 21.848], [6.547, 1.993, 19.064], [6.5, 3.329, 23.608], [6.386, 4.403, 20.056], [3.001, 9.946, 22.146], [4.848, 8.521, 19.46], [3.008, 6.135, 23.665], [6.374, 5.79, 16.338], [8.255, 0.556, 21.857], [4.715, 4.043, 17.968], [1.633, 6.211, 13.936], [9.982, 2.072, 19.208], [3.002, 0.89, 23.668], [5.73, 5.56, 14.073], [1.25, 0.558, 21.859], [4.75, 3.286, 21.653], [6.502, 9.947, 22.145], [3.018, 1.798, 19.727], [6.504, 6.136, 23.664], [6.76, 7.305, 19.326], [8.258, 3.281, 21.655], [8.255, 5.809, 21.853], [8.315, 8.657, 19.552], [1.352, 2.884, 19.512], [4.751, 2.036, 23.238], [4.756, 7.282, 23.243], [10.003, 6.134, 23.669], [10.004, 4.696, 22.141], [4.429, 6.728, 18.585], [1.254, 7.281, 23.248], [2.279, 10.088, 16.831], [6.505, 8.578, 23.617], [2.965, 9.213, 19.916], [4.754, 8.534, 21.661], [6.5, 0.889, 23.666], [1.089, 8.474, 19.552], [9.19, 8.863, 15.928], [6.793, 5.964, 13.311], [0.958, 9.813, 16.794], [1.448, 5.996, 16.76], [9.688, 4.907, 14.357], [8.407, 4.94, 15.822], [1.586, 6.558, 19.14], [5.348, 5.583, 15.414], [6.546, 2.36, 15.505], [3.296, 0.264, 14.785], [0.524, 8.789, 17.619], [6.665, 1.145, 16.128], [5.341, 2.808, 15.044], [4.074, 5.316, 15.852], [9.692, 7.255, 19.472], [2.172, 3.238, 14.933], [10.093, 4.278, 16.781], [7.607, 3.195, 15.458], [3.137, 0.4, 16.147], [0.904, 7.212, 14.176], [10.123, 4.511, 19.88]]}, "structure_after_r2SCAN": {"cell_angstrom": [10.5, 10.5, 29.0], "elements": "O O O Si O O Si O O Si Si Si O O Si Si O Si O Si O Si Si Si O O Si O Si O O O Si Si O O Si O O Si O O Si O O O O O O O O O O Si O Si Si O O Si O O O O O O O O Si O O O O O O O Hf Hf Hf Hf Hf Hf O Hf O Hf O O O O Hf O Hf O O O Hf O O Hf O O O O O O Hf Hf O O O O Hf Hf O O O O O O O O O O Hf O O O O O Hf Hf Hf Hf O Hf O Hf O O O O O Hf Zr B B O O Zr O B B O O O O O O O O O B B O", "tags": "100100001000001110111101111100100010100001000010111100110001100001110101211222212111111212221122221122111111212121212111212221212211222212121221111111111111111111111", "positions_angstrom": [[1.418, 10.453, 12.977], [1.394, 6.51, 7.586], [8.62, 4.161, 5.328], [0.516, 6.651, 11.087], [8.257, 10.079, 8.868], [5.277, 7.773, 5.8], [3.845, 8.242, 6.368], [9.301, 0.424, 6.767], [5.024, 8.412, 10.301], [4.896, 7.31, 9.079], [1.675, 0.043, 8.954], [8.517, 4.153, 8.456], [9.757, 8.275, 7.5], [2.667, 0.768, 7.917], [8.477, 10.022, 10.527], [7.146, 2.279, 11.11], [5.852, 2.483, 12.064], [6.628, 7.547, 6.654], [4.303, 5.96, 9.758], [2.997, 0.306, 13.238], [4.1, 2.18, 10.123], [7.545, 8.443, 12.949], [4.367, 3.67, 6.371], [4.637, 8.386, 11.893], [10.014, 10.214, 10.998], [9.82, 5.723, 11.709], [8.476, 4.875, 11.335], [0.888, 8.105, 11.794], [2.022, 5.938, 6.203], [6.277, 7.185, 8.221], [8.06, 8.68, 11.408], [3.202, 4.806, 6.237], [3.911, 0.792, 6.906], [8.727, 9.536, 7.418], [6.582, 2.605, 9.609], [3.847, 7.892, 7.972], [0.937, 9.751, 11.592], [3.892, 2.138, 5.948], [4.679, 3.568, 7.96], [0.535, 7.675, 8.306], [0.061, 2.708, 6.497], [8.379, 3.255, 11.572], [7.195, 4.681, 5.999], [7.486, 8.92, 6.586], [1.434, 8.998, 8.55], [0.747, 5.16, 5.486], [8.202, 9.372, 14.078], [3.81, 9.864, 6.126], [10.439, 7.076, 9.655], [7.621, 0.74, 11.148], [5.944, 8.487, 12.83], [3.388, 1.743, 12.62], [7.202, 4.192, 7.537], [10.064, 4.243, 6.148], [7.068, 5.407, 11.985], [3.482, 5.709, 11.161], [5.148, 2.332, 8.889], [7.341, 6.294, 5.938], [0.371, 0.977, 8.753], [4.282, 2.682, 11.668], [2.018, 10.375, 10.52], [2.702, 7.331, 5.614], [9.688, 4.899, 7.599], [8.979, 2.593, 8.573], [5.714, 4.137, 5.521], [1.875, 5.789, 10.93], [3.842, 4.249, 11.754], [8.282, 5.032, 9.754], [9.943, 1.676, 7.621], [3.891, 6.962, 12.118], [5.21, 1.019, 7.902], [3.77, 9.615, 12.454], [10.006, 1.145, 23.327], [4.212, 1.561, 16.725], [3.016, 4.666, 19.656], [1.257, 3.538, 21.311], [3.009, 4.955, 21.793], [1.257, 2.293, 22.899], [8.263, 7.537, 22.902], [0.979, 4.724, 15.158], [6.509, 4.956, 21.792], [3.85, 3.403, 15.833], [8.045, 9.841, 17.334], [8.452, 3.474, 19.154], [9.156, 7.157, 16.452], [4.713, 3.104, 19.302], [8.071, 5.008, 17.83], [8.268, 8.787, 21.32], [5.06, 9.666, 17.405], [1.258, 6.066, 21.512], [10.01, 10.202, 21.805], [1.26, 8.787, 21.319], [6.393, 0.597, 17.376], [2.093, 3.852, 17.388], [10.013, 8.834, 23.282], [3.008, 8.836, 23.275], [8.258, 2.29, 22.897], [3.006, 3.588, 23.268], [0.348, 8.313, 14.518], [2.946, 5.736, 17.8], [10.007, 3.586, 23.273], [4.758, 0.817, 21.509], [10.016, 10.028, 19.735], [7.725, 6.915, 13.63], [6.486, 10.086, 19.64], [10.456, 10.799, 15.757], [6.247, 5.887, 18.149], [10.297, 6.131, 17.891], [4.76, 6.07, 21.504], [6.568, 2.225, 18.658], [6.506, 3.587, 23.263], [6.396, 4.624, 19.733], [3.006, 10.204, 21.802], [4.862, 8.783, 19.115], [3.013, 6.393, 23.321], [6.338, 6.069, 16.078], [8.26, 0.814, 21.513], [4.748, 4.309, 17.694], [1.658, 6.277, 13.844], [10.02, 2.344, 18.903], [3.008, 1.147, 23.324], [5.64, 5.724, 13.854], [1.256, 0.815, 21.514], [4.756, 3.544, 21.309], [6.508, 10.205, 21.801], [3.042, 2.052, 19.422], [6.51, 6.394, 23.32], [6.779, 7.578, 19.032], [8.264, 3.538, 21.311], [8.261, 6.067, 21.509], [8.291, 8.989, 19.203], [1.403, 3.12, 19.177], [4.757, 2.293, 22.893], [4.761, 7.54, 22.899], [10.009, 6.392, 23.325], [10.01, 4.953, 21.797], [4.436, 6.976, 18.303], [1.26, 7.538, 22.904], [2.12, 11.021, 16.851], [6.511, 8.836, 23.273], [2.987, 9.508, 19.579], [4.759, 8.792, 21.317], [6.506, 1.147, 23.322], [1.101, 8.776, 19.22], [9.313, 9.134, 15.717], [6.771, 6.004, 13.158], [0.932, 10.391, 16.585], [1.422, 6.215, 16.513], [9.8, 4.999, 14.182], [8.451, 5.255, 15.552], [1.601, 6.862, 18.845], [5.31, 5.816, 15.189], [6.612, 2.627, 15.117], [3.372, 0.297, 14.825], [0.673, 9.212, 17.272], [6.839, 1.391, 15.666], [5.358, 3.009, 14.718], [4.034, 5.533, 15.638], [9.706, 7.603, 19.116], [2.265, 3.291, 14.747], [10.068, 4.487, 16.618], [7.585, 3.564, 15.093], [3.255, 0.726, 16.131], [1.033, 7.337, 14.128], [10.103, 4.786, 19.575]]}, "run_times": ["melt and quench of 2 cells with the learned potential PET-MAD, 64 runs (165 atoms): 2,003 to 8,393 s each on 4 vCPUs (AMD EPYC, Intel Xeon).", "r²SCAN relaxation, 128 runs (165 atoms): 113 to 844 s each on 16 vCPUs (AMD EPYC, Intel Xeon).", "HSE06 single point, 4 runs (165 atoms): 447 to 680 s each on 16 vCPUs (AMD EPYC, Intel Xeon)."]}